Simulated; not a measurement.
{"formula": "CoV5O12", "space_group": "P1", "property": "dielectric response", "method": {"name": "r²SCAN+U (U = 2.3 eV on Co and 1 eV on V) finite displacements for the vibrations and the Born charges, by forces and Berry phases, and HSE06 perturbation theory for the electronic permittivity, at 0 K, in its magnetic order", "program": "dft", "known_error": "In our tests of this method on magnetic insulators in which HSE06 gave a value, most of them with a U, the electronic permittivity was typically 5% from the measured one (12 crystals, whose mean errors reached 10%), and the static one typically 7% (15, many measured at room temperature, whose mean errors reached 21%)."}, "notes": ["Perturbation theory here doesn't take r²SCAN with spin, so the electronic permittivity is HSE06's, on the same structure.", "The indices and the reflectance, at normal incidence, hold well below the gap and above the vibrations, and the polarisability is by Clausius and Mossotti's relation. A single permittivity is a mean over directions, and the single index and the reflectance follow from the mean electronic permittivity. The principal indices are listed lowest first, and the birefringence is their spread.", "Tensors have x along a and y in the plane of a and b, and a Born tensor is that of the atom at its site's listed position, with a row for each direction of the field. An element's sites are numbered in the structure's order.", "The listed frequencies are harmonic, at Γ and transverse, with each degenerate set given once. Stability away from Γ wasn't calculated.", "The static permittivity is for a cell that keeps its shape, so it leaves out any part from a piezoelectric strain.", "The remaining notes are on the crystal's structure and ground state.", "In our tests on oxides, the gap in r²SCAN with a U missed measured ones by 0.5 eV on average, and was about as often too wide as too narrow.", "r²SCAN+U can choose the wrong magnetic order, or give one to a crystal that really has none.", "With a U, an order of the d orbitals can distort a crystal far more than it really does."], "caution": "Some of these results are doubtful; see the notes after them.", "values": {"static_permittivity": 12.7, "electronic_permittivity": 7.11, "ionic_permittivity": 5.62, "refractive_index": 2.67, "principal_refractive_indices": [2.317, 2.713, 2.93], "birefringence": 0.613, "reflectance_below_the_gap": 0.206, "electronic_polarisability_Å3_per_formula_unit": 38.6, "static_permittivity_tensor": [[13.5, -0.8, -0.1], [-0.8, 13.7, 0.6], [-0.1, 0.6, 10.9]], "electronic_permittivity_tensor": [[5.56, 0.58, 0.43], [0.58, 8.41, 0.19], [0.43, 0.19, 7.35]], "born_charges_e": [{"site": "Co", "mean": 2.75, "tensor": [[2.18, 0, 0.05], [-0.38, 3.1, 0.21], [-0.19, 0.18, 2.96]]}, {"site": "V1", "mean": 4.61, "tensor": [[5.67, 0.1, -0.28], [0.29, 4.08, -0.12], [0.14, -0.59, 4.08]]}, {"site": "V2", "mean": 4.15, "tensor": [[6.01, 0.44, -0.44], [-0.08, 3.1, 0.28], [0.47, 0.18, 3.34]]}, {"site": "V3", "mean": 0.65, "tensor": [[1.49, -0.66, -0.55], [-1.01, -0.02, -0.67], [-0.67, -0.57, 0.48]]}, {"site": "V4", "mean": 4.04, "tensor": [[6.03, -0.42, 0.44], [0.31, 3.02, 0.61], [-0.05, 0.34, 3.08]]}, {"site": "V5", "mean": 4.51, "tensor": [[5.62, -0.27, 0.04], [0.08, 4.06, -0.41], [0.38, -0.07, 3.86]]}, {"site": "O1", "mean": -1.67, "tensor": [[-0.75, -0.1, 0.14], [0.07, -0.99, 0.79], [-0.41, 1.2, -3.29]]}, {"site": "O2", "mean": -1.68, "tensor": [[-0.96, -0.01, 0.13], [-0.25, -2.3, -0.85], [-0.25, -0.91, -1.78]]}, {"site": "O3", "mean": -2.21, "tensor": [[-4.49, 1.53, -1.5], [0.64, -0.83, 0.17], [-2.04, 0.72, -1.31]]}, {"site": "O4", "mean": -2.44, "tensor": [[-5.14, 1.88, -1.68], [2.08, -1.27, 0.38], [-0.72, 0.14, -0.92]]}, {"site": "O5", "mean": -1.98, "tensor": [[-1.02, 0.04, -0.06], [0.07, -3.44, -1.9], [0.66, -0.7, -1.47]]}, {"site": "O6", "mean": -0.65, "tensor": [[-1.04, 0.02, 0.32], [0.03, -0.91, 0.27], [0.41, 1.4, -0.01]]}, {"site": "O7", "mean": -0.23, "tensor": [[-1.04, 0.39, -0.04], [0.72, 1.26, 1.04], [-0.06, 0.08, -0.91]]}, {"site": "O8", "mean": -1.85, "tensor": [[-1.02, -0.06, 0.02], [0.78, -1.6, -0.79], [-0.07, -1.73, -2.94]]}, {"site": "O9", "mean": -2.42, "tensor": [[-5.22, -1.68, 1.96], [-0.52, -0.84, 0.11], [1.86, 0.36, -1.21]]}, {"site": "O10", "mean": -2.28, "tensor": [[-4.61, -1.51, 1.6], [-2.18, -1.3, 0.85], [0.84, 0.19, -0.93]]}, {"site": "O11", "mean": -1.71, "tensor": [[-0.99, 0.14, -0.01], [-0.25, -2.03, -1.13], [-0.27, -0.83, -2.13]]}, {"site": "O12", "mean": -1.57, "tensor": [[-0.73, 0.17, -0.12], [-0.4, -3.08, 1.17], [-0.03, 0.6, -0.9]]}], "infrared_active_frequencies_cm-1": [76, 82, 90, 124, 128, 142, 144, 158, 168, 171, 184, 198, 199, 212, 220, 232, 237, 245, 267, 277, 283, 285, 294, 298, 316, 324, 327, 333, 334, 349, 356, 377, 383, 393, 408, 485, 539, 595, 599, 669, 676, 736, 756, 786, 818, 840, 850, 853, 867, 932, 937], "permittivity_that_each_adds": [0.34, 0.33, 0.01, 0.43, 0.01, 0.04, 0.08, 0.33, 0.08, 0.09, 0.01, 0.0, 0.0, 0.05, 0.04, 0.04, 0.01, 0.11, 0.09, 0.08, 0.11, 0.08, 0.0, 0.34, 0.11, 0.01, 0.06, 0.11, 0.03, 0.02, 0.04, 0.0, 0.07, 0.01, 0.11, 0.0, 0.01, 0.02, 0.0, 1.45, 0.02, 0.44, 0.04, 0.01, 0.0, 0.04, 0.18, 0.0, 0.01, 0.07, 0.07], "other_optical_frequencies_cm-1": [], "highest_polar_longitudinal_frequency_cm-1": 963}, "structure": {"cell": {"a": 5.761, "b": 6.696, "c": 6.713, "alpha": 83.94, "beta": 74.88, "gamma": 74.65}, "sites": [["Co", "1a", 0, 0, 0], ["V", "1a", 0.0046, 0.8864, 0.5236], ["V", "1a", 0.4861, 0.2945, 0.301], ["V", "1a", 0.4972, 0.1735, 0.8275], ["V", "1a", 0.5096, 0.7012, 0.7016], ["V", "1a", 0.9885, 0.4756, 0.1194], ["O", "1a", 0.0149, 0.0087, 0.2964], ["O", "1a", 0.1165, 0.2787, 0.9525], ["O", "1a", 0.187, 0.4415, 0.2877], ["O", "1a", 0.3048, 0.7456, 0.5363], ["O", "1a", 0.3932, 0.8936, 0.875], ["O", "1a", 0.4733, 0.182, 0.5352], ["O", "1a", 0.5223, 0.4655, 0.8118], ["O", "1a", 0.6001, 0.1234, 0.1072], ["O", "1a", 0.6888, 0.4606, 0.2585], ["O", "1a", 0.8085, 0.7161, 0.5571], ["O", "1a", 0.8801, 0.0504, 0.7229], ["O", "1a", 0.9741, 0.7047, 0.0002]], "relaxed_in": "r²SCAN+U (U = 2.3 eV on Co and 1 eV on V)", "starting_structure": "a calculated one from the Alexandria database"}, "ground_state": {"method": "r²SCAN+U", "program": "dft", "energy_above_hull_meV_per_atom": 43, "magnetic_order": "ferromagnetic"}, "notes_on_the_results": {"notes": ["Of the 5.62 that the ions add to the mean permittivity, 1.45 comes from the vibration at 669 cm⁻¹ (kinetic energy 80% O and 20% V). The lowest vibration that adds 0.1 or more is at 76 cm⁻¹ (58% O and 39% V), and adds 0.34. The polar vibrations' mean frequency, weighted by what each adds and taken over inverse squares, is 173 cm⁻¹.", "The lowest optical vibration's kinetic energy is 58% O and 39% V, and the highest one's 78% O and 22% V.", "Where the gap without exact exchange is narrow or closed, as it is here, HSE06's electronic permittivity can be far off.", "For comparison, the crystal was relaxed again and calculated wholly in PBEsol, with a U of 3.32 eV on Co and 2.4 eV on V. Its volume there is 0.5% smaller. Its gap on the k-mesh is then 0.28 eV. That gives a mean electronic permittivity of 10.46 and a static one of 16.9, with the lowest vibration at 70 cm⁻¹. That relaxation, and any run in PBEsol with phonons or Berry phases, count in this record's times, but not in its values.", "The remaining notes are on the crystal's structure and ground state.", "The crystal's structure is within 0.1 Å of space group C2.", "The crystal's relaxation began in space group C2 with 18 atoms in the primitive cell, and didn't keep that symmetry."]}, "run_times": {"this_property": ["r²SCAN+U finite-difference Γ-point phonons with their ground state (18 atoms, 175 k-points, spin-polarised): 32 min on 16 vCPUs (AMD EPYC).", "r²SCAN+U single point with Berry-phase polarisation, 109 runs (18 atoms, 252 k-points, spin-polarised): 39 s to 5.3 min each on 16 vCPUs, summing to 2.0 h.", "HSE06 single point (18 atoms, 36 k-points, spin-polarised): 15 min on 16 vCPUs (AMD EPYC).", "HSE06 DFPT permittivity and Born charges with their ground state (18 atoms, 36 k-points, further k-points of its own for the field's response, spin-polarised): 7.5 min on 32 vCPUs (AMD EPYC).", "PBEsol+U single point, 8 runs (18 atoms, 36 k-points, spin-polarised): from 10 s (light settings) to 28 s on 4 vCPUs (AMD EPYC), summing to 2.3 min.", "PBEsol+U single point (18 atoms, 256 k-points, spin-polarised): 31 s on 16 vCPUs (AMD EPYC).", "PBEsol+U search for the lowest filling of the orbitals, 2 runs (18 atoms, 12 k-points, spin-polarised, light settings): 12 s to 2.1 min each on 4 vCPUs (AMD EPYC).", "PBEsol+U relaxation, 2 runs (18 atoms, spin-polarised): 27 s (175 k-points, 2 steps) and 78 s (80 k-points, 8 steps) on 16 vCPUs.", "PBEsol+U single point with band energies, 2 runs (18 atoms, 175 k-points, spin-polarised): 21 s (bands at 37 k-points) and 41 s (bands at 296 k-points) on 16 vCPUs (AMD EPYC).", "PBEsol+U DFPT Γ-point phonons, permittivity and Born charges with their ground state (18 atoms, 175 k-points, 640-point k-mesh for the field's response in a reduced basis, spin-polarised): 2.5 h on 32 vCPUs (Intel Xeon).", "Together these used 128 vCPU-hours."]}}